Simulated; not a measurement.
{"formula": "PtAu", "space_group": "P-3m1", "property": "vacancy", "of": {"defect": "Pt vacancy", "ends_as": "Au on Pt's site beside a vacancy of Au", "charge": 0}, "method": {"name": "r²SCAN supercell, relaxed in a fixed cell", "program": "dft", "known_error": "In 25 pure metals the vacancy's energy was 0.3 eV from the measured one on average and up to 1.1 eV off; no alloy or metallic compound was checked, and of magnetic compounds only two oxides, whose O vacancies were 0.3 and 0.9 eV too high."}, "notes": ["Those differ slightly, which adds to the error of any difference between the runs, and can by itself fail a check.", "It is in a supercell of 48 atoms that repeats every 9.7 Å.", "The values leave out spin–orbit coupling."], "caution": "Some of these results are doubtful; see the notes after them.", "values": {"formation_energy_with_its_atom_put_in_its_element_eV": 0.37, "the_same_with_no_atom_moved_eV": 1.15, "element_as": "fcc Pt (space group Fm-3m)", "change_of_net_moment_muB": 0.0}, "structure": {"cell": {"a": 2.799, "c": 9.665}, "sites": [["Pt", "2d", "1/3", "2/3", 0.1214], ["Au", "2d", "1/3", "2/3", 0.6289]], "relaxed_in": "r²SCAN", "starting_structure": "a calculated one from the Alexandria database"}, "ground_state": {"method": "r²SCAN", "program": "dft", "energy_above_hull_meV_per_atom": 53, "magnetic_order": "none"}, "notes_on_the_results": {"notes": ["Relaxing moves the nearest atoms: 9 Pt by 0.01 Å outwards on average; 3 Au by between 2.78 Å inwards and 0.01 Å outwards. One Au atom moves into the empty site and leaves its own, so the defect is an antisite beside a vacancy of Au. The distances that shorten by 0.4 Å or more, to under 3.6 Å, are 2 Au–Pt from 4.03 to 2.82 Å, 2 Au–Pt from 4.91 to 2.86 Å, 1 Au–Pt from 4.76 to 2.91 Å and 2 Au–Pt from 5.52 to 2.95 Å.", "A learned potential (PET-OMat) gave DFT its first guess, and found no other low minimum by pushing the atoms around this vacancy. The potential also relaxed nearby atoms of other elements into the empty site. Only its lowest result was a further starting structure for DFT, with one Au moved in from 2.9 Å away. That led to the lowest form. A form with the site still empty could persist behind a barrier, which wasn't calculated. Such a search can miss a still lower form. Also relaxed: the same site from its first guess, 0.62 eV higher (its largest move is Au's 0.10 Å).", "The crystal lies above a mixture that has elemental Pt, so Pt's chemical potential in it may be above the element's, which would raise the energy by as much.", "The remaining notes are on the crystal's structure and ground state.", "Another structure of this formula, one from the Materials Project in space group R-3m, lies 29 meV per atom below the crystal."]}, "run_times": {"this_property": ["The learned potential PET-OMat, relaxations of a supercell with a vacancy (47 atoms, 1 defect position): 31 s on 16 vCPUs (AMD EPYC).", "r²SCAN relaxation in a fixed cell (47 atoms, 3×3×3 k-mesh, 3 steps): 4.7 min on 16 vCPUs (AMD EPYC).", "r²SCAN single point, 4 runs (47 atoms): from 66 s (3×3×3 k-mesh) to 3.9 min (3×3×3 k-mesh, spin-polarised) on 16 vCPUs, summing to 11 min.", "r²SCAN single point, 2 runs (4 atoms): 5 s (324 k-points) and 18 s (2,592 k-points) on 4 vCPUs (Intel Xeon).", "r²SCAN relaxation in a fixed cell (47 atoms, 3×3×3 k-mesh, 4 steps): 7.0 min on 4 vCPUs (Intel Xeon).", "r²SCAN relaxation in a fixed cell (48 atoms, 3×3×3 k-mesh, 4 steps): 54 s on 16 vCPUs (Intel Xeon).", "r²SCAN single point, 2 runs (47 atoms, 3×3×3 k-mesh, spin-polarised): 3.8 to 6.1 min each on 4 vCPUs (Intel Xeon).", "r²SCAN single point (47 atoms, 6×6×6 k-mesh): 9.7 min on 16 vCPUs (Intel Xeon).", "Together these used 8.4 vCPU-hours.", "Its runs, timed or not, include those on the perfect crystal, but not any shared ones behind its element's energy.", "Besides those, the learned potential PET-OMat, relaxations with an atom of another element moved into the empty site: 4 min on 16 vCPUs (AMD EPYC), for 64 vacancies at once."]}}